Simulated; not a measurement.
{"formula": "CeFe4B4", "space_group": "P4_2/n", "property": "orbital make-up of the electronic states", "method": {"name": "r²SCAN, with Löwdin's projections of the states", "program": "our DFT code", "known_error": "In our tests on 61 crystals, our DFT code and VASP agreed within 0.05 eV on a centre and 1 point on a share nine times in ten, but another choice of orbitals often changes a share by 10 to 60% of itself, and typically moves a centre by 0.1 eV, or by 0.3 for an early metal's d and 0.7 for a metal's p."}, "notes": ["Our DFT code projects the states on free atoms' orbitals, made orthogonal by Löwdin's method, and our own script averages over energy, so counts and shares are approximate.", "A shell's centre is the mean energy of the middle 80% of its filled states, over all its element's atoms, and its marks are the means around their 10% and 90% points. Its count includes its share of the bonds, so a formally empty shell has one too.", "Energies are from the Fermi level, and states are counted down to −12 eV, or −17 for Ce 5d and B 2p. A shell may have gaps between its marks, so its centre is a mean and needn't be a level. Weight in a distant band can pull a mark far out, and the centre too.", "Densities of states are of both spins, and are converged to about 5%, except beside narrow peaks and in dips. Those at the Fermi level are averaged over about 0.1 eV, so beside a steep edge they take in its tail.", "The rest of the states lies in shells that aren't named, such as most elements' outer s, or in no orbital, as between the atoms. Most metals' empty p shells aren't projected on, so their neighbours' counts and shares take in part of that weight.", "The d shell of Ce is wide enough to take in part of the neighbours' states, so its weight in the filled states and at the Fermi level can be too high.", "These states are calculated without spin–orbit coupling, which would split Ce 4f.", "The remaining notes are on the crystal's structure and ground state.", "r²SCAN leaves the 4f electron of trivalent Ce at the Fermi level, which can make an insulator a metal. A partly filled 4f shell has several states in r²SCAN, and a calculation can end in one that is up to 0.1 eV per atom above the lowest. r²SCAN puts the magnetic metals Cr, Fe and Co too low in energy beside many of their compounds, so one that has been made can seem unstable, most of all where that element is among its competing phases.", "r²SCAN can give a metal moments that are too large, or that the real one lacks, and can choose the wrong order."], "structure": {"origin_choice": 2, "cell": {"a": 7.041, "c": 3.839}, "sites": [["Ce", "2a", 0.25, 0.25, 0.25], ["Fe", "8g", 0.1176, 0.6334, 0.1423], ["B", "8g", 0.0492, 0.916, 0.1429]], "relaxed_in": "r²SCAN", "starting_structure": "a calculated one from the Materials Project"}, "values": {"filled_shells": {"Ce 5d": {"electrons_per_atom": 2.4, "centre_eV": -3.44, "lower_mark_eV": -8.8, "upper_mark_eV": -0.7}, "Ce 4f": {"electrons_per_atom": 1.1, "centre_eV": -0.74, "lower_mark_eV": -3.3, "upper_mark_eV": 0.0}, "Fe 3d": {"electrons_per_atom": 6.8, "centre_eV": -2.46, "lower_mark_eV": -5.0, "upper_mark_eV": -0.6}, "B 2p": {"electrons_per_atom": 2.6, "centre_eV": -3.99, "lower_mark_eV": -7.5, "upper_mark_eV": -1.5}}, "states_at_the_fermi_level_per_eV_per_atom": 0.88, "mean_states_per_eV_per_atom_in_ranges_from_the_fermi_level": {"−1.5 to 0 eV": 0.82, "−0.3 to 0 eV": 0.71, "0 to 0.3 eV": 0.4, "0 to 1.5 eV": 1.35}, "shares_at_the_fermi_level_percent": {"Fe 3d": 58, "Ce 4f": 28, "Ce 5d": 5, "B 2p": 5, "the rest": 3}, "states_at_the_fermi_level_per_eV_per_atom_of_its_element": {"Ce 5d": 0.41, "Ce 4f": 2.25, "Fe 3d": 1.15, "B 2p": 0.097}}, "ground_state": {"method": "r²SCAN", "program": "our DFT code", "energy_above_hull_meV_per_atom": 58, "magnetic_order": "antiferromagnetic"}, "notes_on_the_results": {"notes": ["Within 1.5 eV of the Fermi level the density of states, per eV and atom and averaged over about 0.1 eV, is highest (2.57) at +1.10 eV. It stays above half of that from +0.53 to +1.43 eV. Within 1.5 eV of the Fermi level it is lowest (0.28) at −0.25 eV."]}, "run_times": {"this_property": ["Our DFT code, r²SCAN single point with density of states (36 atoms, 6×6×6 k-mesh, 11×11×11 k-mesh for the density of states, spin-polarised): 6.4 min on 16 vCPUs (AMD EPYC)."]}}